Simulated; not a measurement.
{"formula": "Na2Nb4O11", "space_group": "R-3c", "property": "spin–orbit splittings at the band edges", "method": {"name": "r²SCAN with spin–orbit coupling", "program": "dft", "known_error": "In our tests on 11 semiconductors with no atom heavier than tellurium, r²SCAN's split-off energies were typically 5% under the measured ones (in Carrier and Wei, arXiv:cond-mat/0403409), while its gaps are usually too narrow, and its spin splittings have had only one test against measurement (Sakano et al., arXiv:1205.3005)."}, "notes": ["The bands, and so the gap, were made self-consistent with spin–orbit coupling, with no atom moved.", "The crystal has an inversion, which with time reversal keeps every level twofold, so no band's spins are split.", "Coordinates of k are in the reciprocal axes of the conventional cell.", "The remaining notes are on the crystal's structure and ground state.", "A measured crystal that otherwise matches it is reported with a distortion to a lower symmetry, which the calculated one lacks.", "In a wide-gap oxide of Ti, V, Nb, Ta, Mo or W, the gap in r²SCAN is typically 0 to 15% below the measured edge of absorption, by our tests."], "values": {"r²SCAN_gap_without_the_coupling_eV": 3.17, "r²SCAN_gap_with_the_coupling_eV": 3.14, "valence_top_at": "Γ", "conduction_bottom_at": "zone-boundary point k = (0, 0.5, 1)", "valence_spin_splitting_meV": 0, "valence_spin_splitting_coefficient_α_eV_Å": 0, "conduction_spin_splitting_meV": 0, "conduction_spin_splitting_coefficient_α_eV_Å": 0}, "measured": ["Measured on Na2Nb4O11 (C2/c): band gap 3.6 eV (powder)."], "structure": {"cell": {"a": 6.223, "c": 36.676}, "sites": [["Na", "12c", 0, 0, 0.1652], ["Nb", "6b", 0, 0, 0], ["Nb", "18e", 0.3624, 0, 0.25], ["O", "12c", 0, 0, 0.0941], ["O", "18e", 0.7536, 0, 0.25], ["O", "36f", 0.0329, 0.2774, 0.5307]], "relaxed_in": "r²SCAN", "starting_structure": "a calculated one from the Materials Project"}, "ground_state": {"method": "r²SCAN", "program": "dft", "energy_above_hull_meV_per_atom": 8, "magnetic_order": "none"}, "notes_on_the_results": {"notes": ["Without the coupling, neither edge is a threefold level that lies clear of the other bands, so no split-off energy is given."]}, "run_times": {"this_property": ["r²SCAN+SOC single point with band energies (34 atoms, 32 k-points, with a search for the band edges over many further k-points): 22 s on 16 vCPUs (AMD EPYC)."]}}